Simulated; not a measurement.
{"formula": "PbSn2Se3", "space_group": "P-3m1", "property": "plasma frequency and Fermi velocity", "method": {"name": "r²SCAN+rVV10", "program": "The DFT code and BoltzTraP2 26.3.1", "known_error": "In our tests on 28 metals, its plasma frequencies missed the measured ones by 13% in the median and were mostly too high, most of all in the magnets Fe and FeSn, at 1.7 and 2.6 times the measured."}, "notes": ["The remaining notes are on the crystal's structure and ground state.", "The ground state's two gaps alone don't show whether spin–orbit coupling has inverted the bands."], "caution": "Some of these results are doubtful; see the notes after them.", "values": {"plasma_frequency_eV": null, "rms_fermi_velocity_1e5_m_per_s": null, "resistivity_times_mean_free_path_1e-16_ohm_m2": null}, "structure": {"cell": {"a": 4.268, "c": 10.456}, "sites": [["Pb", "1a", 0, 0, 0], ["Sn", "2d", "1/3", "2/3", 0.3364], ["Se", "1b", 0, 0, 0.5], ["Se", "2d", "1/3", "2/3", 0.8262]], "relaxed_in": "r²SCAN+rVV10", "starting_structure": "a calculated one from the Materials Project"}, "ground_state": {"method": "r²SCAN+rVV10", "program": "dft", "energy_above_hull_meV_per_atom": 31, "magnetic_order": "none"}, "notes_on_the_results": {"notes": ["The sums over the Fermi surface are at 300 K, without spin–orbit coupling. The plasma frequency is Drude's, unscreened. All electrons are taken to have one mean free path λ, which isn't calculated. Correlations that make electrons heavier are left out. The figures below failed a check, so they are only a guide, and aren't given as values.", "The plasma frequency is 0.39 eV in the ab plane and 0.38 along c, with a root mean square of 0.38. The root-mean-square velocity is 4.77 × 10⁵ m/s. On their own k-mesh, these sums have 0.007 states per eV and atom at the Fermi level.", "The resistivity times λ is 1700 × 10⁻¹⁶ Ω m² in all directions. A product of over 999 isn't given as a value, since it is only rough, and the k-mesh's noise can make it far too low.", "With under 0.02 states per eV and atom at the Fermi level the sums are unsure, since the k-meshes may miss or misjudge such small pockets of carriers. The valence and conduction bands overlap by next to nothing, if at all, so the number of carriers depends strongly on the temperature.", "These figures aren't settled: between the two densest k-meshes that were used, the lowest, the middle and the highest plasma frequency differ by 0.04, 0.08 and 0.08 eV, and their root mean square by 16%.", "These figures fail our check of the slopes at some points, where the interpolated ones are about 7% too shallow.", "The remaining notes are on the crystal's structure and ground state.", "The ground state's bands, in r²SCAN+rVV10, touch or overlap only slightly, and that functional can close a real gap."]}, "run_times": {"this_property": ["r²SCAN+rVV10 single point with band energies, 2 runs (6 atoms, 144 k-points): 19 s (bands at 68 k-points) and 26 s (bands at 119 k-points) on 4 vCPUs (Intel Xeon).", "r²SCAN+rVV10 single point with band energies, 11 runs (6 atoms, 144 k-points): from 4 s (bands at 320 k-points) to 54 s (bands at 2,798 k-points) on 16 vCPUs, summing to 4.0 min.", "BoltzTraP2, band interpolation and Boltzmann transport, 5 runs (6 atoms, 2 bands): from 2 s (68 irreducible k-points) to 42 s (2,719 irreducible k-points) on 4 vCPUs (AMD EPYC), summing to 55 s.", "BoltzTraP2, band interpolation and Boltzmann transport (6 atoms, 2 bands, 8,394 irreducible k-points): 4.0 min on 32 vCPUs (Intel Xeon).", "Together these used 3.3 vCPU-hours."]}}